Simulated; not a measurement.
{"formula": "Al2CrS4", "space_group": "P-1", "property": "magnetic ground state among collinear orders", "method": {"name": "r²SCAN", "program": "dft", "known_error": "On insulators without a U in our tests, it told rightly whether a magnet has a net moment or is an antiferromagnet in 124 of 135, missed measured ordered moments by 0.4 μB on average, and gave an order to 9 of 22 that really have none. Its competing phases and elements may have used any of our builds. Put on one zero, their energies agreed within 0.13 meV per atom in nine of ten, but about one magnetic run in fifty ended in another state."}, "notes": ["The moments are spins alone, and a site's is that within a sphere whose radius is about 0.4 of its atom's shortest bond."], "caution": "Some of these results are doubtful; see the notes after them.", "structure": {"cell": {"a": 3.529, "b": 5.975, "c": 6.686, "alpha": 64.12, "beta": 78.97, "gamma": 88.15}, "sites": [["Al", "2i", 0.2506, 0.2504, 0.4719], ["Cr", "1a", 0, 0, 0], ["S", "2i", 0.1648, 0.8117, 0.7391], ["S", "2i", 0.3313, 0.6956, 0.2869]], "relaxed_in": "r²SCAN", "starting_structure": "a calculated one from the Alexandria database"}, "values": {"magnetic_order": "antiferromagnetic", "kind_of_order_is_decided_in_this_method": true, "net_moment_μB_per_formula_unit": 0.0, "site_moments_μB": {"Cr": [3.37, -3.37]}, "list_of_orders_from_another_structure_or_filling": [{"order": "the ground state's order (spins opposed in all of the Cr–Cr pairs at 3.53 Å, none at 5.97 Å and half at 6.79 Å)", "energy_meV_per_magnetic_atom": -8.9}, {"order": "spins opposed in all of the Cr–Cr pairs at 3.53 Å, all at 5.97 Å and half at 6.79 Å", "energy_meV_per_magnetic_atom": -7.0}, {"order": "spins opposed in all of the Cr–Cr pairs at 3.53 Å, half at 5.97 Å and half at 6.79 Å", "energy_meV_per_magnetic_atom": -6.4}, {"order": "parallel spins", "energy_meV_per_magnetic_atom": 0}]}, "ground_state": {"method": "r²SCAN", "program": "dft", "energy_above_hull_meV_per_atom": 45}, "notes_on_the_results": {"notes": ["By their coarse meshes of k-points, the list's energies can be several meV off.", "The runs in the list of orders had another structure, spin state or filling of the orbitals than the ground state, so their energies don't measure the coupling of its spins.", "The crystal's relaxation began in space group C2/m with 7 atoms in the primitive cell, and didn't keep that symmetry.", "Another structure of this formula, one from the Materials Project in space group Imma, lies 11 meV per atom below the crystal.", "Spins are opposed in all of the Cr–Cr pairs at 3.53 Å. The spins form alternating (101) layers, 3.3 Å apart.", "This is the lowest state found from eight collinear starts. The list's distances and energies, per Cr, are from rougher runs with fewer k-points, on the structure to which parallel spins first relaxed. With the two compared states relaxed and with the full k-points, this state lies 45 meV per Cr below parallel spins. The list leaves out further states, from +4.1 up. In the list, the state at 0 is a metal.", "This order ends lower than in the list, after a relaxation that strains the crystal by up to 6.0% and shifts atoms by up to 0.12 Å.", "Parallel spins gain 34 meV per Cr by a distortion that changes the crystal's symmetry, to which an opposed order led, and the comparison allows for that.", "Without a U, the gap in r²SCAN of a compound with moments on an open d shell can be several times too narrow."]}}